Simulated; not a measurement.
{"formula": "In2SeS2", "space_group": "P-3m1", "property": "phonon spectrum", "method": {"name": "harmonic phonons by finite displacements in r²SCAN+rVV10", "program": "Our DFT code for the forces and phonopy 4.13 for the interpolation, with our own scripts for the force constants and sums", "known_error": "In our tests of r²SCAN, 11 of 136 crystals with a measured structure had an imaginary mode, and in 7 crystals whose lowest mode was at 20i to 73i cm⁻¹, VASP's lay within 9 cm⁻¹ of it."}, "notes": ["The force constants are from frozen waves at 4 distinct wavevectors, on a superlattice that is at least 7 Å across.", "The LO–TO splitting is from Born charges and ε∞ found by perturbation theory in our DFT code with r²SCAN.", "The optical frequencies at Γ are without the shift of the longitudinal modes.", "The zone's boundary is listed only where a wave doubles the cell.", "The dispersion's lines are in the reciprocal axes of the conventional cell, and run from Γ up to the wave that doubles the primitive cell. A point with * is interpolated, which is least sure for the lowest branches, and can make a real mode imaginary. At ζ = 0 the longitudinal modes have their shift for that direction. On a superlattice under 10 Å across, a low mode with * can be off by half or more, as one was in our test of HfVGe.", "A negative frequency is an imaginary one."], "caution": "Some of these results are doubtful; see the notes after them.", "values": {"has_imaginary_modes": true, "most_imaginary_frequency_cm-1": -55, "most_imaginary_at": "A", "highest_frequency_cm-1": 314, "optical_frequencies_at_gamma_cm-1": [-54, -54, 50, 50, 113, 173, 248, 248, 252, 252, 266, 290], "highest_longitudinal_frequency_at_gamma_cm-1": 303, "frequencies_at_zone_boundary_cm-1": {"A": [-55, -55, 18, 18, 33, 47, 47, 107, 189, 249, 249, 251, 251, 284, 289], "L": [-40, 42, 46, 70, 74, 78, 127, 152, 154, 265, 266, 270, 272, 306, 311], "M": [-32, 42, 54, 71, 74, 76, 127, 149, 154, 266, 267, 268, 270, 304, 314]}, "dispersion_cm-1": {"(ζ, 0, 0)": {"ζ = 0": [-54, 0, 0, 0, 50, 50, 68, 113, 173, 248, 252, 252, 266, 290, 303], "ζ = 1/8*": [-47, 14, 26, 47, 53, 71, 97, 110, 165, 251, 254, 262, 268, 283, 305], "ζ = 1/4*": [-34, 31, 49, 62, 67, 92, 111, 138, 148, 257, 261, 263, 271, 287, 308], "ζ = 3/8*": [-31, 44, 54, 67, 73, 84, 131, 138, 154, 263, 264, 267, 268, 300, 312], "ζ = 1/2": [-32, 42, 54, 71, 74, 76, 127, 149, 154, 266, 267, 268, 270, 304, 314]}, "(ζ, ζ, 0)": {"ζ = 0": [-54, 0, 0, 0, 50, 50, 68, 113, 173, 248, 252, 252, 266, 290, 303], "ζ = 1/6*": [-13, 42, 50, 73, 74, 98, 107, 140, 143, 261, 264, 266, 268, 289, 307], "ζ = 1/4*": [22, 32, 66, 73, 89, 106, 124, 132, 144, 264, 266, 277, 280, 296, 304], "ζ = 1/3*": [-4, -4, 74, 86, 86, 125, 125, 131, 133, 266, 266, 289, 289, 290, 296], "ζ = 1/2": [-32, 42, 54, 71, 74, 76, 127, 149, 154, 266, 267, 268, 270, 304, 314]}, "(0, 0, ζ)": {"ζ = 0": [-54, -54, 0, 0, 0, 50, 50, 113, 188, 248, 248, 252, 252, 283, 290], "ζ = 1/8*": [-54, -54, 7, 7, 12, 50, 50, 113, 188, 248, 248, 252, 252, 283, 290], "ζ = 1/4*": [-55, -55, 12, 12, 23, 49, 49, 110, 189, 248, 248, 251, 251, 283, 290], "ζ = 3/8*": [-55, -55, 16, 16, 31, 48, 48, 108, 189, 249, 249, 251, 251, 284, 289], "ζ = 1/2": [-55, -55, 18, 18, 33, 47, 47, 107, 189, 249, 249, 251, 251, 284, 289]}}, "density_of_states": {"bin_width_cm-1": 20, "percent_of_modes": [2, 5, 9, 11, 7, 4, 9, 7, 1, 0, 0, 0, 4, 22, 7, 8], "percent_imaginary": 4.8}, "mean_frequency_cm-1": null, "zero_point_energy_meV_per_atom": null, "vibrational_entropy_J_per_K_mol_atoms": null, "isochoric_heat_capacity_J_per_K_mol_atoms": null}, "structure": {"cell": {"a": 3.854, "c": 9.186}, "sites": [["In", "2d", "1/3", "2/3", 0.2049], ["Se", "1a", 0, 0, 0], ["S", "2d", "1/3", "2/3", 0.6649]], "relaxed_in": "r²SCAN+rVV10", "starting_structure": "a calculated one from the Alexandria database"}, "ground_state": {"method": "r²SCAN+rVV10", "program": "our DFT code", "energy_above_hull_meV_per_atom": 35, "magnetic_order": "none"}, "notes_on_the_results": {"notes": ["There are imaginary modes at 4 of the 4 wavevectors that were calculated. The lowest calculated mode is 55i cm⁻¹ at A. It has 79% of its kinetic energy on Se and 17% on In, and moves the atoms mostly perpendicular to c. Se moves furthest. So the crystal would distort at 0 K, unless zero-point motion prevents it. Heat can make such a structure stable, which harmonic phonons can't show.", "The sums over the modes don't count as values, since they need every mode to be real. With every imaginary mode, which is 4.8% of all, taken as a real one of the same size, the sums over the zone give a mean frequency of 161 cm⁻¹, a zero-point energy of 29.9 meV per atom, and at 298 K an entropy of 39.3 and a heat capacity of 23.3 J/(K·mol of atoms). The lowest gap in the spectrum runs from 189 to 248 cm⁻¹.", "The remaining notes are on the crystal's structure and ground state.", "The crystal's relaxation moved far from the starting structure.", "The crystal's relaxation began in space group C2/m with 10 atoms in the primitive cell, and ended within 0.03 Å of the higher symmetry of space group P-3m1.", "At its size, the gap in r²SCAN+rVV10 is typically 20 to 40% too narrow, by our tests, and can be under half the real one."]}, "run_times": {"this_property": ["Our DFT code, r²SCAN+rVV10 single point (5 atoms, 576 k-points): 9 s on 4 vCPUs (AMD EPYC).", "Our DFT code, r²SCAN+rVV10 single point, 21 runs: from 13 s (5 atoms, 576 k-points) to 33 s (10 atoms, 288 k-points) on 16 vCPUs (AMD EPYC), summing to 7.3 min.", "Our DFT code, r²SCAN DFPT permittivity and Born charges with their ground state (5 atoms, 243 k-points, 576-point k-mesh for the density and further k-points of its own for the field's response): 28 s on 16 vCPUs (AMD EPYC).", "phonopy, phonon spectrum and thermal properties from given force constants (5 atoms): 3 s on 4 vCPUs (Intel Xeon).", "phonopy, phonon density of states from given force constants (5 atoms): 1 s on 4 vCPUs (Intel Xeon).", "phonopy, phonon dispersion from given force constants (5 atoms): 2 s on 4 vCPUs (Intel Xeon).", "Together these used 2.1 vCPU-hours."]}}